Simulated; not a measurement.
{"what": "Modifying a surface, as before an etch: added N, on bare Rh(100)", "coverage": "4 N atoms in the cell, which is 3.5 per nm², or 1/4 for each (1×1) cell of the unreconstructed face", "series": "The coverage changes, through 1, 4, 8, 12 and 16 in the cell.", "method": "Plane-wave PAW DFT in our DFT code, with a smooth cutoff centred on 570 eV, a Γ-centred 3×3 mesh, a dipole correction, and Gaussian smearing of 0.2 eV, extrapolated to zero. Slabs and gases were relaxed in r²SCAN+rVV10. RPBE and rev-vdW-DF2 are single points on the r²SCAN+rVV10 structures and lattice, and of those only rev-vdW-DF2 has dispersion. The cell keeps the untreated lattice, so a modified layer can be strained. Energies have no zero-point, thermal or spin–orbit terms, and none is a barrier. Each slab's energy had a search for lower electronic states, spin-polarised ones included. Each gas is the lowest of a few shapes, in each functional's own lowest spin, which needn't be the measured ground state.", "starting_surface": "Rh₈₀, over 114.8 Å². The slab was cut from the bulk crystal, with 5 atomic layers. The lowest 2 are held at the bulk's places.", "search": "Basin hopping with short anneals, on the learned potentials PET-MAD-XS and PET-MAD-S (1.6), which have no spin, tried 9,254 structures, with the added atoms on the surface, in its bonds and beneath it. The lowest structures on like materials and with other added elements were also tried here, first on a learned potential. The surface's own atoms could move, but none was added or lost. A structure didn't count if a molecule had come off, if two like added atoms had bonded, if one lay among the held atoms, or if it stood over 6 Å above the starting top. DFT calculated 16 of them and relaxed 6, with PET-MAD-S choosing the optimiser's steps. DFT ranked them without spin, apart from the few that had a search for lower states. The lowest in this cell needn't be the real surface's form, nor one that it can reach.", "known_errors": "This kind's check against measurements passed for structures, and missed for energies and levels. In r²SCAN+rVV10, 25 bond lengths of adatoms on metals, Si and Ge were off by a mean 1.3% (0.03 Å), and the commonest site was right in all 30 layers, though for I on Ni(100) the lowest structure was a rebuilt one, and not the measured overlayer. It overbound H, O, Cl and I on metals by a mean 12% of the bond to the free atom (0.41 eV in 14 cases, against a mark of 8%), and by 28% in the four with a halogen. On those 14, rev-vdW-DF2 erred by 12% and RPBE by 5%. They take the lowest calculated coverage, which can be below the measured one. In r²SCAN+rVV10, eight changes of a work function, ionisation energy or electron affinity were off by a mean 38% (0.51 eV, against a mark of 25%), and 11 of 12 measured signs were right. The largest error was 87% (2.6 eV), for O on diamond, where the search found a rebuilt layer that the real surface needn't have. Against nine measured enthalpies of reactions among main-group gases, the bare electronic energies were off by a mean 2% (0.16 eV) in r²SCAN+rVV10, 8% in RPBE, 5% in rev-vdW-DF2 and 2% in HSE06. Against four of tungsten's fluorides, which also lack spin–orbit coupling, r²SCAN+rVV10 overbound by a mean 7% (0.9 eV). Removal energies haven't been checked against measurements, and aren't etch rates. They can jump by several eV between coverages, with how well the hole heals. Of about 1,600 whose remaining atoms another calculation also reached, a fifth were over 10% lower with the rest in its lowest known form. RPBE's removal energies can be far below the others'. In one test each on Si, TiN and HfO₂, relaxing the slabs in RPBE at its own volume raised them by 1, 5 and 19% (up to 0.65 eV), which closed under a fifth of that difference. A second search, twice as hard and from another seed, ended over 0.05 eV a cell above or below the first in 3 of 78 plain overlayers, and in 33 of 76 rebuilt layers. Those 33 differed by a median 3% of the mean reaction energy (0.04 eV), and four by over 10%. On the same structures and one k-point, VASP differed from our DFT code by a mean 0.7% in both 173 reaction energies (0.01 eV) and 100 removal energies (0.03 eV).", "doubts": ["Some of these results are doubtful; see the notes after them."], "lowest_structure_in_r²SCAN+rVV10": "The added atoms lie on the surface, and break none of its back bonds.", "reaction_energies_eV (negative is downhill)": [{"reaction": "1/2 N₂(g) → N(surface)", "mean_from_the_starting_surface": {"r²SCAN+rVV10": -0.71, "RPBE": -0.13, "rev-vdW-DF2": -0.59}, "methods_on_its_sign": "they agree", "mean_from_1_to_4_in_the_cell": {"r²SCAN+rVV10": -0.71, "RPBE": -0.13, "rev-vdW-DF2": -0.59}}, {"reaction": "N(g) → N(surface)", "mean_from_the_starting_surface": {"r²SCAN+rVV10": -5.5, "RPBE": -5.19, "rev-vdW-DF2": -5.75}, "methods_on_its_sign": "they agree"}, {"reaction": "NH₃(g) → N(surface) + 3/2 H₂(g)", "mean_from_the_starting_surface": {"r²SCAN+rVV10": 0.29, "RPBE": 0.68, "rev-vdW-DF2": 0.25}, "methods_on_its_sign": "they agree"}], "taking_off_an_atom": {"about": "The energy to take one atom of the surface into the gas, alone or with ligands from within 5 Å. PET-MAD-S ranked up to 12 unlike atoms that have enough within that reach, mostly with only their own and the nearest others, and DFT relaxed what the easiest of those left behind. That had no further search, so each value is an upper bound on its reaction's energy in this cell. A lone atom was taken from a modified site. Bonds and moves are net changes, since a like atom can drop into the hole. Only these products were tried.", "from_this_surface": [{"leaves_as": "Rh(g)", "its_unpaired_electrons_in_r²SCAN+rVV10": 3, "energy_eV": {"r²SCAN+rVV10": 6.31, "RPBE": 5.34, "rev-vdW-DF2": 6.64}, "methods_on_the_sign": "they agree", "bonds_cut": {"Rh–Rh": 8, "Rh–N": 2}, "net_bonds_gained_by_the_rest": {"Rh–N": 1}, "atoms_tried": 2, "largest_move_of_the_rest_Å": 0.58, "doubts": ["Some of these results are doubtful; see the notes after them."], "notes_on_the_results": {"doubts": ["In r²SCAN+rVV10 the program warned of: unconfirmed nonmagnetic state."]}}], "from_the_starting_surface": [{"leaves_as": "Rh(g)", "its_unpaired_electrons_in_r²SCAN+rVV10": 3, "energy_eV": {"r²SCAN+rVV10": 6.48, "RPBE": 5.55, "rev-vdW-DF2": 6.83}, "methods_on_the_sign": "they agree", "bonds_cut": {"Rh–Rh": 8}, "atoms_tried": 1, "largest_move_of_the_rest_Å": 0.04, "doubts": ["Some of these results are doubtful; see the notes after them."], "notes_on_the_results": {"doubts": ["In r²SCAN+rVV10 the program warned of: unconfirmed nonmagnetic state."]}}]}, "the_modified_layer": {"about": "All in r²SCAN+rVV10, as means over each group. For the surface's own atoms, two numbers are the values before and after the modification. Bonds are judged by distance. A back bond joins two of the starting surface's atoms, other than H and terminal groups, and counts as broken once it's 25% longer or another atom has gone into it. ICOHP (more negative for a stronger covalent bond, and not a bond energy) and the bond order ICOBI come from our DFT code's own, still provisional projection, and compare only between bonds of the same elements. Bader's charges are left out where their basins are in doubt. Löwdin's depend on the projection, and show only trends.", "added_atoms": [{"atoms": "4 N, bonded to 4 Rh", "height_over_those_Å": 0.68, "Bader_charge_e": -0.83, "Löwdin_charge_e": -0.66, "N–Rh": {"length_Å": 2.008, "range_Å": [1.98, 2.05], "ICOHP_eV": -3.65, "ICOBI": 0.55}}], "lowest_and_highest_added_atom_over_the_starting_top_Å": [0.76, 0.8], "mean_distance_to_the_nearest_like_added_atom_Å": {"N": 4.4}, "the_surface's_atoms": [{"atoms": "12 Rh, bonded to 1 N of the added atoms", "rise_Å": 0.07, "Bader_charge_e": [-0.04, 0.17], "change_of_Löwdin_charge_e": 0.17, "back_bonds_an_atom": {"before": 8.0, "kept": 8.0}, "kept_back_bonds": {"to": "Rh", "length_Å": [2.65, 2.683], "ICOHP_eV": [-1.33, -1.14], "ICOBI": [0.267, 0.234]}}, {"atoms": "2 Rh, bonded to 2 N of the added atoms", "rise_Å": 0.17, "Bader_charge_e": [-0.04, 0.36], "change_of_Löwdin_charge_e": 0.32, "back_bonds_an_atom": {"before": 8.0, "kept": 8.0}, "kept_back_bonds": {"to": "Rh", "length_Å": [2.65, 2.719], "ICOHP_eV": [-1.33, -0.92], "ICOBI": [0.267, 0.195]}}], "broken_back_bonds_in_the_cell": 0}, "levels_eV": {"work_function_before_and_after": {"r²SCAN+rVV10": [5.2, 5.38], "RPBE": [4.92, 5.08], "rev-vdW-DF2": [5.38, 5.53]}, "its_change": {"r²SCAN+rVV10": 0.17, "RPBE": 0.16, "rev-vdW-DF2": 0.15}}, "other_structures": {"others_that_r²SCAN+rVV10_relaxed_to_within_0.01_to_0.2_eV_a_cell": 4, "some_with_other_sites_or_bonds (which needn't be the next lowest)": [{"r²SCAN+rVV10_energy_above_this_one_eV_a_cell": 1.1, "added_atoms": "3 N bonded to 5 Rh; 1 N bonded to 3 Rh. Broken bonds of the surface's own: 8. New ones: 6."}]}, "structure": {"about": "Relaxed in r²SCAN+rVV10, in Cartesian Å, and without its 32 deepest atoms.", "cell": [[10.714, 0.0, 0.0], [0.0, 10.714, 0.0], [0.0, 0.0, 27.0]], "added": ["N 8.04 5.42 10.31", "N 5.32 2.65 10.29", "N 0.04 2.65 10.29", "N 2.68 8.02 10.27"], "others": ["Rh 6.71 4.03 9.68", "Rh 9.36 4.03 9.68", "Rh 1.34 1.33 9.59", "Rh 4.01 1.33 9.59", "Rh 1.34 6.69 9.58", "Rh 4.01 6.69 9.58", "Rh 6.69 6.69 9.58", "Rh 9.38 6.69 9.58", "Rh 1.35 9.37 9.58", "Rh 4.01 9.37 9.58", "Rh 6.68 1.37 9.58", "Rh 9.39 1.37 9.58", "Rh 4.04 4.01 9.58", "Rh 1.32 4.01 9.58", "Rh 9.38 9.38 9.50", "Rh 6.70 9.39 9.50", "Rh 8.04 0.02 7.72", "Rh 2.68 5.32 7.70", "Rh 2.68 0.03 7.70", "Rh 5.38 8.03 7.69", "Rh 5.34 10.68 7.69", "Rh 10.69 8.03 7.69", "Rh 0.02 10.68 7.69", "Rh 8.04 8.07 7.69", "Rh 5.32 5.39 7.69", "Rh 0.04 5.39 7.69", "Rh 2.68 2.67 7.67", "Rh 8.04 2.66 7.67", "Rh 8.04 5.34 7.66", "Rh 5.37 2.69 7.64", "Rh 10.70 2.69 7.64", "Rh 2.68 8.04 7.63", "Rh 6.70 6.70 5.80", "Rh 9.37 6.70 5.80", "Rh 4.02 4.02 5.80", "Rh 1.34 4.02 5.80", "Rh 6.70 4.02 5.80", "Rh 9.37 4.02 5.80", "Rh 6.70 1.34 5.79", "Rh 9.37 1.34 5.79", "Rh 4.02 1.33 5.79", "Rh 1.34 1.33 5.79", "Rh 4.02 6.70 5.79", "Rh 1.34 6.70 5.79", "Rh 6.69 9.37 5.78", "Rh 9.38 9.37 5.78", "Rh 1.34 9.38 5.78", "Rh 4.01 9.38 5.78"]}, "notes_on_the_results": {"doubts": ["In r²SCAN+rVV10 the program warned of: unconfirmed nonmagnetic state.", "Of the starting surface: In r²SCAN+rVV10 the program warned of: unconfirmed nonmagnetic state."]}, "run_times": ["r²SCAN+rVV10 relaxation of the starting surface in our DFT code, with other functionals' single points (80 atoms): 3,024 s on 16 vCPUs (AMD EPYC).", "r²SCAN+rVV10 relaxations of a gas in our DFT code, with other functionals' single points, 5 runs (1 to 4 atoms): 29 to 394 s each on 8 vCPUs (AMD EPYC, Intel Xeon).", "relaxations with the treatment undone, on the learned potential PET-MAD-S (1.6): 23 s on 32 vCPUs (AMD EPYC).", "r²SCAN+rVV10 relaxations of the surfaces that products leave behind, in our DFT code, with other functionals' single points, 2 runs (79 to 83 atoms): 1,570 to 4,560 s each on 32 vCPUs (AMD EPYC, Intel Xeon).", "basin hopping on the learned potentials PET-MAD-XS and PET-MAD-S (1.6), 2 runs (84 atoms): 839 to 1,143 s each on 16 vCPUs (AMD EPYC, Intel Xeon).", "r²SCAN+rVV10 relaxations of a coverage's candidates in our DFT code, with other functionals' single points (84 atoms): 13,912 s on 32 vCPUs (Intel Xeon).", "relaxations with a learned potential, and not DFT, 2 runs (84 atoms): 1 s each on one shared H100."]}